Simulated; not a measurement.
{"formula": "Zr2InC", "space_group": "P6_3/mmc", "property": "relaxed structure and ground state", "method": {"name": "PBEsol", "program": "dft", "in_general": "The crystal is relaxed with density functional theory in a plane-wave PAW code, using PBEsol, a GGA functional, with spin. DFT starts from a learned potential's guess (PET-MAD or PET-OMat) where that lies near the starting structure, and from the starting structure too where the guess goes far. A few collinear magnetic orders are tried wherever a moment survives, and the relaxation keeps the starting symmetry unless such an order lowers it. All this is at 0 K, for perfectly ordered crystals, without zero-point energy, spin–orbit coupling, a Hubbard U or long-range dispersion forces."}, "values": {"volume_Å3_per_atom": 17.92, "density_g_per_cm3": 7.16, "formation_energy_eV_per_atom": -0.782, "band_gap_eV": 0.0, "magnetic_order": "none"}, "structure": {"cell": {"a": 3.33, "c": 14.926}, "sites": [["Zr", "4f", "1/3", "2/3", 0.5824], ["In", "2c", "1/3", "2/3", 0.25], ["C", "2a", 0, 0, 0]], "relaxed_in": "PBEsol", "starting_structure": "a calculated one from the Materials Project", "before_relaxation": {"space_group": "P6_3/mmc", "cell": {"a": 3.363, "c": 15.034}, "sites": [["Zr", "4f", "1/3", "2/3", 0.5823], ["In", "2c", "1/3", "2/3", 0.25], ["C", "2a", 0, 0, 0]]}}, "notes_on_the_results": {"notes": ["Relaxed Zr₂InC: space group P6_3/mmc, 8 atoms in the primitive cell, 17.92 Å³ per atom, 7.16 g/cm³", "Neighbours: Zr has 3 C at 2.28 Å, 9 Zr (3 at 3.12 and 6 at 3.33 Å) and 3 In at 3.16 Å. In has 6 Zr at 3.16 Å and 6 In at 3.33 Å [anticuboctahedron]. C has 6 Zr at 2.28 Å [CZr₆ octahedron, angles 86 to 94°].", "Formation energy: −0.782 eV per atom, from hcp Zr (space group P6_3/mmc), tetragonal In (space group I4/mmm) and graphite (space group P6_3/mmc).", "Magnetism: no moments. No lower state came from starting with parallel spins.", "Band gap (PBEsol): none, so it is a metal. Its electrons could fill whole bands, but these overlap the next by at least 1.79 eV. The density of states at the Fermi level, averaged over about 0.1 eV, is 0.27 per eV per atom."]}, "run_times": {"this_calculation": ["PBEsol single point, 5 runs (8 atoms): from 7 s (363 k-points, light settings) to 13 s (98 k-points, spin-polarised) on 4 vCPUs, summing to 47 s.", "PBEsol relaxation (8 atoms, 363 k-points, 5 steps): 24 s on 4 vCPUs (Intel Xeon).", "PBEsol single point with band energies (8 atoms, 432 k-points, bands at 150 k-points): 34 s on 4 vCPUs (Intel Xeon).", "Together these used 7.0 vCPU-minutes."]}}